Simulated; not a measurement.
{"formula": "GaAlSe2", "space_group": "C2/c", "property": "relaxed structure and formation energy", "method": {"name": "r²SCAN+rVV10", "program": "dft"}, "notes": ["A learned potential took the relaxation's first steps, and DFT finished it. No distortion of lower symmetry was looked for, except any that an order of spins or orbitals brings, so the crystal may be unstable against one.", "The hull is built from a list of measured and predicted phases of these elements, in the same method. Most of those were relaxed by a learned potential and then loosely by DFT, which in a few left the potential's cell as it was.", "A label such as Ga1 counts that element's sites, in the structure's order.", "The formation energy is relative to α-Ga, fcc Al and trigonal Se.", "The gap in r²SCAN+rVV10 is typically 20 to 30% too narrow, by our tests."], "values": {"formation_energy_eV_per_atom": -0.645, "energy_above_hull_meV_per_atom": 147, "cohesive_energy_eV_per_atom": 3.69, "band_gap_eV": 1.56, "gap_is_direct": false, "least_direct_gap_eV": 1.62, "density_g_per_cm3": 4.01, "volume_Å3_per_atom": 26.34, "magnetic_order": "none", "dimensions_of_bonding": 3, "is_polar": false, "nearest_neighbours_Å": {"Al–Se": 2.37, "Ga–Se": 2.92}, "neighbours": {"Ga1": "5 Se at 2.96 to 3.22 Å [2 more Se at 3.65 to 3.67 Å]", "Ga2": "5 Se at 2.92 to 3.41 Å [2 more Se at 3.71 to 3.76 Å]", "Al1 and Al2": "4 Se at 2.37 to 2.40 Å [AlSe₄ tetrahedron, angles 103 to 118°]", "Se1, Se2 and Se5": "2 Al at 2.37 to 2.40 Å (102 to 107° apart) and 2 Ga at 2.92 to 3.01 Å", "Se3 and Se4": "2 Al at 2.39 to 2.40 Å (102 to 106° apart) and 3 Ga at 2.96 to 3.41 Å"}, "shortest_distances_of_other_pairs_Å": {"Ga–Al": 3.5, "Al–Al": 3.72, "Ga–Ga": 3.99}, "lowest_mixture_of_other_formulas": [{"formula": "Al2Se3", "space_group": "Pnma", "share_of_atoms": 0.625, "formation_energy_eV_per_atom": -0.996, "structure_is_by_analogy": true}, {"formula": "GaSe", "space_group": "P-6m2", "share_of_atoms": 0.25, "formation_energy_eV_per_atom": -0.676, "structure_is_from": "the Materials Project"}, {"formula": "Ga", "share_of_atoms": 0.125}], "energy_above_that_mixture_meV_per_atom": 147}, "structure": {"cell": {"a": 10.681, "b": 10.693, "c": 14.948, "beta": 99.12}, "sites": [["Ga", "8f", 0.0751, 0.2289, 0.3883], ["Ga", "8f", 0.2343, 0.1078, 0.8805], ["Al", "8f", 0.1012, 0.1918, 0.6594], ["Al", "8f", 0.1445, 0.4405, 0.8428], ["Se", "4e", 0, 0.4284, 0.25], ["Se", "4e", 0, 0.9497, 0.25], ["Se", "8f", 0.0569, 0.3013, 0.9422], ["Se", "8f", 0.2222, 0.0828, 0.5617], ["Se", "8f", 0.2411, 0.1884, 0.246]], "relaxed_in": "r²SCAN+rVV10", "before_relaxation": {"source": "a calculated one from the Alexandria database", "space_group": "C2/c", "cell": {"a": 10.868, "b": 10.906, "c": 15.197, "beta": 99.33}, "sites": [["Ga", "8f", 0.0807, 0.2367, 0.3923], ["Ga", "8f", 0.2303, 0.1117, 0.8836], ["Al", "8f", 0.1013, 0.1908, 0.6619], ["Al", "8f", 0.1445, 0.4393, 0.8397], ["Se", "4e", 0, 0.4287, 0.25], ["Se", "4e", 0, 0.9501, 0.25], ["Se", "8f", 0.0552, 0.3025, 0.9388], ["Se", "8f", 0.2191, 0.0788, 0.5646], ["Se", "8f", 0.2404, 0.19, 0.246]]}}, "notes_on_the_results": {"notes": ["Through its 5 Se, Ga1 shares edges with 1 Ga and 3 Al, and corners with 6 Ga (Ga–Se–Ga 74 to 119°) and 4 Al. Through its 5 Se, Ga2 shares edges with 1 Ga and 4 Al, and corners with 6 Ga (Ga–Se–Ga 74 to 156°) and 2 Al. Through its 4 Se, Al1 shares edges with 4 Ga, and corners with 2 Ga and 4 Al (Al–Se–Al 102 to 106°). Through its 4 Se, Al2 shares edges with 3 Ga, and corners with 4 Ga and 4 Al (Al–Se–Al 102 to 107°).", "Another structure of this formula, one built by analogy with a form of TlAlSe₂, in space group I4/mcm, lies 25 meV per atom below the crystal. That structure has a formation energy of −0.670 eV per atom and 23.2 Å³ per atom, and is listed with 8 atoms in its primitive cell. On its own mesh of k-points, that structure's gap is 0.2 eV in r²SCAN+rVV10 (a full calculation, which looks between those k-points, may find it up to 1 eV narrower, or closed).", "The Al₂Se₃ in the mixture lies 5 meV per atom below a measured form, which is in space group Cc (COD 2310488).", "No moments survive from a start with parallel spins.", "The band gap is indirect, from Γ to a point near k = (0, 0.24, 0). At their nearest, the two edges' k-points lie 0.14 Å⁻¹ apart. The least direct gap lies at a point near k = (0, 0.13, 0). Here k is in the reciprocal axes of the conventional cell."], "on_the_method": {"known_error": "On compounds with a large volume per atom in our tests, it missed measured formation enthalpies by 0.06 eV per atom and volumes by 1.7% on average. Its competing phases and elements may have used any of our builds. Put on one zero, their energies agreed within 0.13 meV per atom in nine of ten, but about one magnetic run in fifty ended in another state."}}, "run_times": {"relaxation_and_ground_state": ["The learned potential PET-MAD, first guess at the structure, which DFT may not use (32 atoms): 16 s on 4 vCPUs (AMD EPYC).", "r²SCAN+rVV10 single point (32 atoms, 16 k-points, spin-polarised): 12 s on 16 vCPUs (AMD EPYC).", "r²SCAN+rVV10 relaxation, 2 runs (32 atoms): 29 s (48 k-points, 2 steps) and 40 s (16 k-points, 9 steps) on 16 vCPUs (Intel Xeon).", "r²SCAN+rVV10 single point with band energies, 3 runs (32 atoms, 16 k-points): from 26 s (bands at 25 k-points) to 38 s (bands at 52 k-points) on 16 vCPUs (Intel Xeon), summing to 93 s.", "Together these used 47 vCPU-minutes."]}}